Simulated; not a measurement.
{"compound": "Ga(CH2tBu)(acac)(Me)", "formula": "C11H21GaO2", "g_per_mol": 255.0, "ligands_with_charges_guessed_from_their_bond_lengths": {"CH2tBu": "CC(C)(C)[CH2-], bound by 1 C in the start", "acac": "CC(=O)C=C(C)[O-], bound by 2 O in the start", "Me": "[CH3-], bound by 1 C in the start"}, "crystal": "This packing is hypothetical. The start is the measured structure of In(CH2tBu)(acac)(Me) (at 90 K, Beachley et al., 2003, doi:10.1021/om0304154; COD 4062246), with its In replaced by Ga. A real crystal of the compound, if there is one, may pack or join in another way, which would probably make it less volatile. As it's used here, it's in P2_1/c and is made of molecules, with 4 C11H21GaO2 in a primitive cell.", "method": "Plane-wave PAW DFT in VASP 6.6.1, at 520 eV, without spin–orbit coupling. rev-vdW-DF2 relaxed the crystal, with its cell and in its starting symmetry unless a mode at Γ proved clearly unstable, and the free molecule. r²SCAN-D4, r²SCAN+rVV10 and, in all but the dearest crystals, PBE0-D4 are single points on those structures. The compound is taken to stay this crystal and to evaporate whole: melting, other crystal forms, the loss of a ligand and decomposition weren't calculated, so a value doesn't show that it can be sublimed. Each molecule is in a cube that keeps it over 9 Å from its images, with a dipole correction. The crystal's k-mesh is 3×2×1 for its energies, in a primitive cell of 7.0×11.1×16.8 Å, and repeats over at least 10.5 Å for its relaxation. PBE0's exact exchange is cut off at 7 Å in both phases. No larger or smaller molecule was tried in the vapour. Its vibrations weren't calculated, so it has no vapour pressure, and the crystal's stability is untested.", "known_errors": ["In a check against measurements, rev-vdW-DF2 met our marks for enthalpies and temperatures, but missed our mark for changes between like compounds. They're mostly halides, carbonyls, cyclopentadienyls and β-diketonates, with no amide or alkoxide. Some vibrations, single points and gases' shapes were redone after its first scores.", "On 69 measured crystals the enthalpy's mean error was 13% in rev-vdW-DF2, 13% in r²SCAN-D4, 19% in r²SCAN+rVV10 and 11% in PBE0-D4, with biases of +8%, +3%, +17% and +3%. Part of that is the measurements', as two of one compound differ by 13% on average, in the 39 that have several. In rev-vdW-DF2 the change between 92 like pairs was off by 14 kJ/mol (81% of its mean size), with the right sign in 40 of the 53 changes of 10 kJ/mol or more.", "On 29, the kelvins at which a measured pressure is reached were off by 8%, 12%, 8% and 12%, in that order of methods, and the pressures by a mean 1.0, 1.6, 1.0 and 1.7 powers of ten. For the 16 metal-organics, hypothetical packings included, log10 of the calculated pressure over the measured one averaged +1.2, +1.9, +0.1 and +2.4, and 9 M(acac)3's entropies of sublimation were 12 to 20% too high, which r²SCAN+rVV10's high enthalpies offset.", "Hypothetical packings were off by 24% in 25 enthalpies and 15% in 6 temperatures, in rev-vdW-DF2. The worst temperature, ZrBr4's, was off by -44%.", "A second DFT program, our DFT code, repeated 44 early crystals' static energies on the same structures. It differed by a mean 1.5% in r²SCAN+rVV10, but was always lower in rev-vdW-DF2: by 4 to 7% for compounds with carbon, and by up to 18% for halides.", "In small crystals, 680 eV (six tested) or finer grids (five) moved the static energies by 0.6% at most. Another 3 Å on the least vacuum and the mesh's least repeat (eleven) moved them by up to 0.3%, or 2% in SbI3. A larger cell for the vibrations moved six crystals' entropies by up to 1.6%, and their lowest optical modes by up to 7%, but in 39 whose first cell had forces of over 0.04 eV/Å it moved the entropy by up to 6%, and in 17 of those a low mode by 10 to 58%. ", "For a random 30 early molecules of over 35 atoms, a longer search of the gas's shapes, from another seed, gained at most 0.6 kJ/mol (0.3% of the static energy). "], "spin": {"net_unpaired_electrons": "0", "about": "No other spin of the crystal's own molecule was calculated."}, "sublimation": [{"change": "Ga(CH2tBu)(acac)(Me), crystal → Ga(CH2tBu)(acac)(Me), gas", "static_energy_kJ_per_mol": {"rev-vdW-DF2": 89.6, "r²SCAN-D4": 84.2, "r²SCAN+rVV10": 93.7, "PBE0-D4": 82.2, "range": "11.5 kJ/mol, 13% of their mean size"}, "enthalpy_at_298_K_kJ_per_mol_guessed_as_2RT_less": {"rev-vdW-DF2": 84.7, "r²SCAN-D4": 79.2, "r²SCAN+rVV10": 88.7, "PBE0-D4": 77.3, "range": "11.4 kJ/mol, 14% of their mean size"}}], "parts_of_the_first_static_energy_kJ_per_mol": {"parting_the_rigid_molecules_in_rev-vdW-DF2": 97.6, "their_relaxing_in_the_gas_in_rev-vdW-DF2": -8.0, "the_D4_term_of_r²SCAN-D4": 56.9, "the_D4_term_of_PBE0-D4": 94.7}, "in_rev-vdW-DF2": {"mean_bonds_Å": {"relaxed_crystal": {"Ga–O": 1.995, "Ga–C": 1.974}, "gas": {"Ga–O": 1.981, "Ga–C": 1.972}}, "crystal": {"density_g_per_cm3": 1.326, "short_contacts_between_molecules_Å": {"C···H": 2.63, "H···H": 2.27, "O···H": 2.61, "Ga···O": 3.29}, "space_group": "P2_1/c", "hall_symbol": "-P 2ybc", "cell_Å_and_degrees": [11.136, 7.028, 17.741, 90.0, 113.084, 90.0], "fractional_sites": "Ga 0.6606 0.0017 0.1190; O 0.4793 0.1012 0.0775; O 0.6970 0.0863 0.2338; C 0.5107 0.2901 0.1964; C 0.4406 0.2285 0.1157; C 0.6316 0.2188 0.2508; C 0.3096 0.3160 0.0678; C 0.6891 0.2976 0.3365; C 0.9592 0.0183 0.0997; C 0.9460 0.3689 0.0754; C 0.9496 0.2425 0.2073; C 0.9000 0.2044 0.1149; C 0.6480 0.7238 0.1260; C 0.7497 0.1926 0.0767; H 0.4653 0.3991 0.2202; H 0.2427 0.2090 0.0278; H 0.3211 0.4284 0.0276; H 0.2670 0.3808 0.1080; H 0.7861 0.2362 0.3705; H 0.6248 0.2678 0.3691; H 0.6970 0.4538 0.3343; H 0.0668 0.0251 0.1266; H 0.9279 0.9914 0.0334; H 0.9299 0.8951 0.1271; H 0.9061 0.5062 0.0851; H 0.9151 0.3476 0.0088; H 0.0535 0.3806 0.1026; H 0.9055 0.3734 0.2194; H 0.0567 0.2612 0.2336; H 0.9254 0.1255 0.2402; H 0.5686 0.6696 0.0705; H 0.6268 0.6861 0.1798; H 0.7392 0.6525 0.1318; H 0.7150 0.1674 0.0101; H 0.7079 0.3308 0.0844"}, "gas": {"Ga(CH2tBu)(acac)(Me)": {"search": "The learned potential OrbMol-v2 relaxed 24 shaken starts, with any groups turned, and no other isomer tried. DFT relaxed the shape that it has in the crystal's start, and the potential's lowest. The second ended lower, by 0.4 kJ/mol.", "ligand_atoms_at_bonding_distance": "Ga has 2 C and 2 O", "dipole_D": 2.95, "structure_Å": "Ga 0.873 -0.620 -0.387; O -0.353 0.518 -1.443; O -0.624 -1.605 0.463; C -2.389 -0.518 -0.731; C -1.636 0.402 -1.479; C -1.870 -1.447 0.192; C -2.333 1.370 -2.395; C -2.809 -2.337 0.960; C -0.316 1.490 2.016; C 1.950 2.166 2.823; C 1.222 2.788 0.514; C 1.147 1.699 1.595; C 1.658 -1.864 -1.691; C 1.759 0.382 1.071; H -3.470 -0.497 -0.860; H -3.418 1.212 -2.428; H -1.914 1.278 -3.408; H -2.125 2.398 -2.055; H -2.690 -2.139 2.037; H -2.527 -3.389 0.796; H -3.858 -2.189 0.677; H -0.725 2.408 2.469; H -0.400 0.678 2.757; H -0.951 1.229 1.155; H 3.010 2.317 2.564; H 1.902 1.419 3.632; H 1.556 3.119 3.216; H 2.268 2.967 0.213; H 0.813 3.740 0.889; H 0.655 2.500 -0.384; H 2.217 -2.664 -1.184; H 2.350 -1.337 -2.364; H 0.866 -2.325 -2.299; H 1.816 -0.347 1.902; H 2.804 0.566 0.761"}}}, "run_times": ["r²SCAN single point on a molecule, to choose its spin, in VASP (35 atoms): 67 s on 16 vCPUs (AMD EPYC).", "rev-vdW-DF2 relaxation of a crystal and its cell in VASP (140 atoms): 1,091 s on 16 vCPUs (AMD EPYC).", "single points on a crystal, up to r²SCAN+rVV10, in VASP (140 atoms): 733 s on 16 vCPUs (AMD EPYC).", "single points on a crystal, up to PBE0, in VASP (140 atoms): 4,350 s on 16 vCPUs (AMD EPYC).", "rev-vdW-DF2 single point on a molecule in its crystal's shape, in VASP (35 atoms): 95 s on 16 vCPUs (AMD EPYC).", "a search of a molecule's shapes, with the learned potential OrbMol-v2 (35 atoms): 44 s on 8 vCPUs (Intel Xeon).", "rev-vdW-DF2 relaxation of a molecule in VASP, 2 runs (35 atoms): 401 to 1,278 s each on 16 vCPUs (AMD EPYC).", "single points on a molecule, up to r²SCAN+rVV10, in VASP (35 atoms): 531 s on 16 vCPUs (AMD EPYC).", "single points on a molecule, up to PBE0, in VASP (35 atoms): 265 s on 16 vCPUs (AMD EPYC)."]}